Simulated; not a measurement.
{"material": "amorphous Si₂₅As₅Se₇₀", "nominal_atomic_percent": {"As": 5.0, "Se": 70.0, "Si": 25.0}, "how_its_cells_were_made": "A learned potential (a NEP) cooled 6 melts of about 100 atoms (starting temperature 1200 K) at 0.7 K/ps, under 0.3 GPa, and another, PET-MAD, annealed them. VASP, in r²SCAN+rVV10 without spin, then relaxed each glass's atoms and volume at 0 K. The melts were cooled under a load, which was chosen to bring six trial glasses near their measured densities. So fast a quench leaves more disorder than a real glass has, and the composition may really crystallise or unmix.", "cell": "Number 4 of 6. One cell's values scatter about the glass's.", "atoms_in_the_cell": {"As": 6, "Se": 71, "Si": 25}, "structure": {"method": "A learned potential's quench, last relaxed in r²SCAN+rVV10 by our DFT code.", "cubic_cell_side_angstrom": 14.815, "positions_angstrom": {"As": [[0.76, 11.93, 6.66], [8.75, 14.35, 2.52], [3.31, 2.27, 11.3], [13.94, 10.77, 3.88], [11.81, 0.92, 3.51], [0.02, 1.5, 0.43]], "Se": [[9.57, 14.19, 11.29], [0.3, 10.23, 8.34], [0.33, 4.05, 3.43], [9.89, 2.43, 3.08], [4.66, 13.46, 4.3], [12.58, 14.16, 9.57], [9.31, 14.25, 0.18], [0.91, 13.98, 3.44], [0.16, 2.4, 5.08], [3.45, 5.26, 6.83], [8.65, 7.68, 6.68], [1.31, 11.72, 3.2], [9.13, 4.55, 11.55], [14.25, 14.31, 1.63], [14.53, 6.54, 13.82], [7.99, 2.83, 14.72], [4.72, 2.65, 13.21], [3.08, 11.64, 10.33], [14.1, 10.18, 0.43], [6.91, 1.18, 5.89], [0.7, 13.93, 7.99], [2.98, 5.22, 0.5], [11.83, 7.62, 1.87], [11.21, 0.84, 0.01], [6.4, 7.78, 7.57], [7.12, 10.78, 5.32], [6.84, 4.74, 5.44], [5.99, 14.16, 9.44], [7.67, 6.56, 14.02], [5.92, 5.58, 10.63], [3.82, 2.44, 4.75], [3.97, 10.84, 6.81], [2.81, 14.74, 11.6], [12.38, 12.3, 13.0], [11.34, 10.73, 10.06], [10.59, 10.02, 4.61], [10.78, 13.53, 3.57], [13.37, 12.12, 5.75], [10.16, 2.26, 8.8], [4.68, 3.16, 8.3], [3.86, 13.26, 0.6], [4.67, 11.48, 14.16], [0.2, 8.77, 4.8], [1.27, 3.04, 12.6], [5.99, 1.69, 9.8], [2.46, 6.26, 11.51], [11.87, 5.64, 9.64], [12.02, 4.85, 5.89], [2.41, 8.73, 14.29], [6.17, 12.53, 12.65], [13.79, 3.36, 1.68], [8.21, 8.13, 2.82], [12.07, 8.27, 7.29], [5.93, 1.05, 2.09], [7.38, 12.38, 1.83], [11.49, 8.51, 13.05], [12.11, 2.43, 11.65], [8.7, 8.11, 10.66], [8.04, 11.1, 12.76], [10.47, 10.77, 1.0], [5.3, 8.84, 12.37], [11.62, 1.11, 5.92], [10.98, 4.64, 0.07], [3.73, 8.22, 8.97], [14.69, 9.63, 11.58], [0.25, 6.52, 7.62], [2.29, 1.66, 1.13], [2.98, 14.47, 7.74], [13.91, 2.76, 8.41], [6.65, 10.8, 9.29], [4.79, 7.87, 4.46]], "Si": [[12.81, 6.15, 7.61], [2.01, 6.55, 13.75], [12.02, 3.37, 9.57], [14.33, 8.6, 6.97], [8.55, 9.08, 4.87], [10.25, 9.12, 2.54], [7.13, 9.66, 11.23], [5.24, 6.23, 6.04], [8.96, 4.68, 13.82], [0.2, 8.78, 13.69], [5.52, 2.99, 6.18], [4.43, 7.27, 10.97], [3.75, 13.78, 9.77], [12.02, 9.26, 0.32], [5.52, 9.38, 5.99], [2.77, 3.17, 14.27], [11.04, 0.85, 10.36], [5.33, 0.82, 4.29], [13.06, 2.85, 6.28], [4.41, 10.41, 9.01], [10.08, 2.67, 0.82], [7.76, 6.33, 11.75], [12.52, 10.26, 11.97], [5.49, 13.62, 2.16], [11.42, 12.82, 10.99]]}}, "density": {"method": "The volume that VASP's r²SCAN+rVV10 gave after the learned potential's quench.", "known_error": "It was about 4% under the measured density in 32 chalcogenide glasses and films.", "g_per_cm3": 3.45}, "thermal_conductivity": {"method": "Calculated by the harmonic theory of Allen and Feldman, in r²SCAN+rVV10 without spin, by our plane-wave PAW DFT code. That relaxed the cell's atoms again at its volume, to 0.003 eV/Å, and found its force constants by perturbation theory, at 300 eV and Γ. They were interpolated to 4×4×4 wavevectors, with the long-ranged forces of the Born charges. A mode's diffusivity sums its couplings to the others by the heat flux, and we gave that sum's delta function a Gaussian's standard deviation of 0.44 meV, which is four spacings of the lower half of the modes. The modes have Bose–Einstein statistics, and the structure is frozen at every temperature. Anharmonicity, the long free paths of sound waves, any electrons' heat and a film's interfaces are left out.", "known_error": "It usually reads low, and it failed its check on changes. For about 35 chalcogenide glasses and films at room temperature, it gave a median of about 0.75 of the measured value, and 0.6 to 1.15 for eight in ten. Most bulk selenides read about 0.7, as did Ge₂Sb₂Te₅, the best-measured film, while one laboratory's films and two Te-rich glasses mostly read high. It followed the changes among bulk Ge–Ga–Se glasses, but among like tellurides it did worse than assuming none. Other temperatures are unchecked, and many such glasses soften or crystallise below 600 K.", "at_300_k_w_per_m_k": 0.16, "along_x_y_and_z_at_300_k_w_per_m_k": [0.111, 0.203, 0.167], "by_temperature_w_per_m_k": {"100 K": 0.132, "150 K": 0.144, "200 K": 0.152, "250 K": 0.157, "300 K": 0.16, "400 K": 0.164, "500 K": 0.166, "600 K": 0.167}}, "dielectric_response": {"method": "Perturbation theory in r²SCAN+rVV10 by our DFT code, on one shifted k-point, with the ions' part from the harmonic modes at Γ. One soft mode can dominate that part in a cell.", "known_error": "These weren't checked against measurements, and defect levels in a quenched cell's gap can inflate them. In 99 chalcogenide cells the electronic constant was a median 6% above that of a method in VASP, and the static one 9%.", "electronic_dielectric_constant": 4.98, "static_dielectric_constant": 6.86, "mean_born_charges_e": {"As": 1.65, "Se": -0.94, "Si": 2.26}}, "run_times": ["r²SCAN+rVV10 relaxation, perturbation theory with a field and Allen–Feldman sums in our DFT code (102 atoms): 1,100 s on 16 vCPUs (AMD EPYC)."]}